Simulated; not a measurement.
{"formula": "Nb5V", "space_group": "C2/m", "property": "electric field gradients and quadrupole couplings", "method": {"name": "r²SCAN", "program": "dft", "known_error": "In our tests on 74 crystals, none a known magnet or with a U, 83 quadrupole couplings lay typically 10% from the measured ones, but small ones can be far off, and in four salts with nearly degenerate d orbitals Fe's Mössbauer splittings were mostly 1.6 to 3 times too large."}, "notes": ["The gradients are for atoms at rest. Vzz is the tensor's principal value of largest size. A coupling is the size of eQVzz/h, for the isotope's tabulated quadrupole moment Q (Stone, IAEA, INDC(NDS)-0833, 2021). A site's number counts its element's sites in the structure's order.", "The remaining notes are on the crystal's structure and ground state.", "r²SCAN can give a metal moments that are too large, or that the real one lacks, and can choose the wrong order."], "caution": "Some of these results are doubtful; see the notes after them.", "values": {"sites": {"Nb1": {"Vzz_1e21_V_per_m2": 1.83, "asymmetry": 0.52, "Vzz_axis": "at 40° to its shortest bond (to Nb)", "isotope": "93Nb", "quadrupole_coupling_size_MHz": 14.1, "highest_NQR_line_MHz": 2.3}, "Nb2": {"Vzz_1e21_V_per_m2": 0.96, "asymmetry": 0.35, "isotope": "93Nb", "quadrupole_coupling_size_MHz": 7.4, "highest_NQR_line_MHz": 1.22}, "Nb3": {"Vzz_1e21_V_per_m2": 0.85, "asymmetry": 0.94, "isotope": "93Nb", "quadrupole_coupling_size_MHz": 6.57, "highest_NQR_line_MHz": 1.01}, "V": {"Vzz_1e21_V_per_m2": -0.57, "asymmetry": 0.63, "isotope": "51V", "quadrupole_coupling_size_MHz": 0.719, "highest_NQR_line_MHz": 0.148}}}, "structure": {"cell": {"a": 10.305, "b": 3.28, "c": 6.524, "beta": 108.15}, "sites": [["Nb", "2a", 0, 0, 0], ["Nb", "4i", 0.3334, 0, 0.6642], ["Nb", "4i", 0.337, 0, 0.171], ["V", "2c", 0, 0, 0.5]], "relaxed_in": "r²SCAN", "starting_structure": "a calculated one from the Alexandria database"}, "ground_state": {"method": "r²SCAN", "program": "dft", "energy_above_hull_meV_per_atom": 37, "magnetic_order": "antiferromagnetic"}, "notes_on_the_results": {"notes": ["At Nb1, a coarser mesh of k-points changes the gradient by 10%.", "At Nb2, a coarser mesh of k-points changes the gradient by 17%.", "At Nb3, a coarser mesh of k-points changes the gradient by 13%.", "By Löwdin's projections, Nb1's d orbitals hold 4.41 electrons, and dxy + dx²−y² − (dxz + dyz)/2 − dz² is −0.01, with z along the axis of Vzz; Nb2's d orbitals hold 4.39 electrons, and dxy + dx²−y² − (dxz + dyz)/2 − dz² is +0.01, with z along the axis of Vzz; Nb3's d orbitals hold 4.38 electrons, and dxy + dx²−y² − (dxz + dyz)/2 − dz² is 0.00, with z along the axis of Vzz. These counts move charge from anions to cations, so they compare only between sites with like neighbours, and to about 0.03 electron. A positive imbalance makes Vzz more positive, but uneven p orbitals, which aren't counted, often outweigh it.", "At V, a coarser mesh of k-points may change the gradient by up to a quarter, or by 0.04 × 10²¹ V/m² where it is small.", "The gradients are those of the magnetic state, whose order, uneven filling of the orbitals or slight distortion can give a site a gradient or an asymmetry that the structure's symmetry forbids. Where it makes a site's atoms differ, the largest is given. Vzz runs from +0.60 to +0.85 at Nb3. An NQR line leaves out the hyperfine field of that order, which would split it.", "Where the asymmetry is near 1, Vzz's sign and axis say little.", "The remaining notes are on the crystal's structure and ground state.", "A non-collinear magnetic order, of which none was calculated, is likely to be lower.", "In its magnetic order, a distortion strains the crystal by up to 0.2%, which is averaged out in the structure that is given."]}, "run_times": {"this_property": ["r²SCAN single point with electric field gradients, 2 runs (24 atoms, spin-polarised): 2.2 min (216 k-points) and 6.3 min (480 k-points) on 16 vCPUs (AMD EPYC).", "r²SCAN single point (24 atoms, 256 k-points, spin-polarised): 2.5 min on 16 vCPUs (AMD EPYC).", "Together these used 2.9 vCPU-hours."]}}